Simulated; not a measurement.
{"formula": "NiFeBr6", "space_group": "C2/m", "property": "band gap", "method": {"name": "HSE06, without phonons or spin–orbit coupling", "program": "dft", "known_error": "In our tests HSE06 left no gap in two magnets that are measured to have one of about 1 eV or more."}, "notes": ["The calculation keeps the crystal's symmetry, so it could miss a gap that needs orbitals or charges to order, or atoms to pair.", "The remaining notes are on the crystal's structure and ground state.", "r²SCAN+U+rVV10 can choose the wrong magnetic order, or give one to a crystal that really has none."], "caution": "The crystal's structure or ground state is in some doubt; see the notes after the results.", "values": {"band_gap_eV": 0.0, "sizes_of_the_largest_moments_within_atomic_spheres_μB": {"Fe": 4.02, "Ni": 1.42, "Br": 0.2}}, "structure": {"cell": {"a": 6.39, "b": 11.072, "c": 6.172, "beta": 98.65}, "sites": [["Ni", "2a", 0, 0, 0], ["Fe", "2c", 0, 0, 0.5], ["Br", "4i", 0.317, 0, 0.2877], ["Br", "8j", 0.1566, 0.156, 0.7727]], "relaxed_in": "r²SCAN+U+rVV10 (U = 2.4 eV on Ni and 2.5 eV on Fe)", "starting_structure": "a calculated one from the Alexandria database"}, "ground_state": {"method": "r²SCAN+U+rVV10", "program": "dft", "energy_above_hull_meV_per_atom": 125, "band_gap_eV": 0.0, "magnetic_order": "antiferromagnetic"}, "notes_on_the_results": {"notes": ["The remaining notes are on the crystal's structure and ground state.", "The crystal comes out as a metal with its U, which suits insulators: a U favours moments, and an order of charges or orbitals that would open a gap can be missed."]}, "run_times": {"this_property": ["HSE06 single point with band energies, 2 runs (16 atoms, 40 k-points, bands at 9 k-points, spin-polarised): 87 to 88 s each on 32 vCPUs (Intel Xeon).", "PBEsol+U single point, 6 runs (16 atoms, 8 k-points, spin-polarised): 10 to 12 s each on 4 vCPUs (Intel Xeon), summing to 65 s.", "PBEsol+U search for the lowest filling of the orbitals (16 atoms, 8 k-points, spin-polarised, light settings): 20 s on 4 vCPUs (Intel Xeon).", "Together these used 99 vCPU-minutes."]}}